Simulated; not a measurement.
{"formula": "SrFeIrO5", "space_group": "P-1", "property": "a calculation that gave no result", "of": {"calculation": "the phonons' Boltzmann equation", "settings": {"functional": "r2SCAN+U", "temperature": 300, "grain": 100}}, "method": {"name": "the phonons' Boltzmann equation, for the crystal as relaxed in r²SCAN+U (U = 2.5 eV on Fe)", "program": "dft"}, "notes": ["The remaining notes are on the crystal's structure and ground state.", "The magnetic orders were compared without spin–orbit coupling, which is strong on Ir, and can change which is lowest.", "r²SCAN+U can choose the wrong magnetic order, or give one to a crystal that really has none."], "caution": "The crystal's structure or ground state is in some doubt; see the notes after the results.", "structure": {"cell": {"a": 5.641, "b": 5.887, "c": 7.276, "alpha": 106.31, "beta": 100.65, "gamma": 108.7}, "sites": [["Sr", "2i", 0.3462, 0.6794, 0.2176], ["Fe", "2i", 0.3069, 0.6813, 0.7291], ["Ir", "1a", 0, 0, 0], ["Ir", "1b", 0, 0, 0.5], ["O", "2i", 0.0635, 0.9176, 0.2401], ["O", "2i", 0.0806, 0.692, 0.8846], ["O", "2i", 0.2534, 0.3444, 0.579], ["O", "2i", 0.2852, 0.8807, 0.5755], ["O", "2i", 0.3678, 0.2235, 0.0741]], "relaxed_in": "r²SCAN+U (U = 2.5 eV on Fe)", "starting_structure": "a calculated one from the Alexandria database"}, "ground_state": {"method": "r²SCAN+U", "program": "dft", "energy_above_hull_meV_per_atom": 33, "magnetic_order": "antiferromagnetic"}, "notes_on_the_results": {"notes": ["The conductivity isn't settled, since in 1 of the first 2 pairs of displaced supercells the electrons settled with other magnetic moments than the crystal's at rest.", "The remaining notes are on the crystal's structure and ground state.", "The crystal's relaxation began in space group C2/c with 16 atoms in the primitive cell, and didn't keep that symmetry.", "The ground state's band edges weren't searched for again with spin–orbit coupling, so its gap with that may be too wide.", "The crystal has moments on Ir, which has no U, and in our tests on such compounds so narrow a gap in r²SCAN+U was typically a seventh of HSE06's."]}, "run_times": {"this_calculation": ["Drawing of randomly displaced supercells: 3 s on 4 vCPUs (AMD EPYC).", "r²SCAN+U single point, 4 runs (spin-polarised): from 2.0 min (96 atoms, 18 k-points) to 5.4 min (160 atoms, 12 k-points) on 16 vCPUs (AMD EPYC), summing to 15 min.", "Together these used 4.1 vCPU-hours."]}}